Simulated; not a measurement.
{"formula": "MnSnO3", "space_group": "R-3c", "property": "band gap and magnetic moments under pressure", "method": {"name": "r²SCAN+U (U = 1.7 eV on Mn), from cells of slightly less and more volume with the shape and atoms relaxed, at 0 K", "program": "dft", "known_error": "In our tests of r²SCAN on nine mostly stiff crystals without moments, the gap's dE/d ln V was on average 1.0 eV from the measured one and its dE/dP 7 meV per GPa, though a soft crystal's error per GPa can be many times that, and those tests say nothing of a magnet's slopes."}, "notes": ["The slopes leave out spin–orbit coupling, which can change them.", "The remaining notes are on the crystal's structure and ground state.", "In our tests on oxides of divalent Mn or Ni, the gap in r²SCAN with a U was mostly too narrow, by up to 1.8 eV.", "r²SCAN+U can choose the wrong magnetic order, or give one to a crystal that really has none."], "caution": "Some of these results are doubtful; see the notes after them.", "values": {"gap_slope_with_pressure_meV_per_GPa": null, "gap_slope_with_log_volume_eV": null, "least_direct_gap_slope_with_log_volume_eV": null, "log_moment_slope_with_log_volume": null, "hydrostatic_bulk_modulus_GPa": null}, "structure": {"cell": {"a": 5.443, "c": 13.819}, "sites": [["Mn", "6a", 0, 0, 0.25], ["Sn", "6b", 0, 0, 0], ["O", "18e", 0.3757, 0, 0.25]], "relaxed_in": "r²SCAN+U (U = 1.7 eV on Mn)", "starting_structure": "a calculated one from the Open Quantum Materials Database"}, "ground_state": {"method": "r²SCAN+U", "program": "dft", "energy_above_hull_meV_per_atom": 51, "band_gap_eV": 1.64, "band_gap_with_spin_orbit_eV": 1.63, "magnetic_order": "antiferromagnetic"}, "notes_on_the_results": {"notes": ["The atoms move on by up to 0.35 Å once they are relaxed more tightly, even with no strain, so the numbers that follow may be far off, and don't count as results. With 2% less and more volume (steps of 0.02 in ln V), and the shape and atoms relaxed, in the same magnetic order, the pressure changes by +3.43 and −3.16 GPa, which is a bulk modulus of 165 GPa. Each 1% of volume changes a by 0.20% and c by 0.60%. With no strain, the r²SCAN+U gap comes out at 1.42 eV when the crystal is relaxed again, and not 1.64, so no slope is given. From the squeezed cell to the stretched one, the conduction bands begin 1.590, 1.424 and 1.259 eV above the top of the valence bands. The integral of the spin density's size, which is 0.99 μB per atom, changes by −0.11% when squeezed and by +0.09% when stretched, so d ln m/d ln V is 0.05.", "A small strain leads to a lower energy, so the structure may be unstable, and these results are for it with its symmetry kept.", "The remaining notes are on the crystal's structure and ground state.", "Another structure of this formula, a measured one (COD 1004021) in space group R-3, lies 49 meV per atom below the crystal."]}, "run_times": {"this_property": ["r²SCAN+U relaxation in a fixed cell, 7 runs (20 atoms, 196 k-points, spin-polarised): from 20 s (3 steps) to 78 s (7 steps) on 16 vCPUs (Intel Xeon), summing to 4.8 min.", "r²SCAN+U single point with band energies, 3 runs (20 atoms, 196 k-points, bands at 35 k-points, spin-polarised): 19 to 26 s each on 16 vCPUs (Intel Xeon), summing to 65 s.", "Together these used 94 vCPU-minutes."]}}